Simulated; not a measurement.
{"material": "amorphous SiO₂/largely crystalline HfO₂ with an oxide layer of 75% Al and 25% Li", "family": "dipole layers between amorphous silica and largely crystalline hafnia", "design": {"dopant": "Al", "codopant": "Li", "share": 25}, "added_cations_1e14_per_cm2": {"Al": 5.44, "Li": 1.81}, "method": "Learned potentials made this structure. NEP89 quenched the two films, and PET-MAD relaxed them, and then, with every mass set to 25 u, melted the middle of the stack at 5000 K, held it at 3200 K for 4.5 ps, cooled it to 1400 K in 9 ps and then to 100 K, and relaxed it. r²SCAN at 500 eV (PAW, Γ point, dipole correction) then relaxed it for up to 12 steps, towards 0.12 eV/Å. Atoms tagged 0 stayed where the potentials put them, and those tagged 2 moved as one body. The undoped stacks' and crystalline oxides' values were calculated beforehand in the DFT code, with the same PAW files. A threshold shift is the vacuum step of a blank, which is the same stack with a layer of HfO₂, less this stack's.", "check_against_measurements": "This method missed its check: for six elements, differences between mean shifts were 0.32 V off, where 0.25 was allowed and predicting no change gives 0.44. That supports a large change's direction, and not its size. The other quantities are unchecked. Measured with Al alone, in other stacks: +40 mV for each 10¹⁴/cm² (Suarez-Segovia et al., IEEE Electron Device Letters), and +0.12 V for 0.56 nm of its oxide (Zheng et al., IEEE Transactions on Electron Devices, 2022). No measured shift was compared for Li.", "limits": "There is no silicon channel, gate metal or fixed charge, and the layer was put at the interface by hand. The potentials have no explicit long-range electrostatics. PET-MAD's energies favour large dipoles more than r²SCAN's do, so it probably exaggerates differences between layers. The slab's free faces can set its gap. The melt's height is fixed by an assumed volume for each oxide, which the added thickness mostly repeats.", "note": "This is one small glass. Its step scatters from glass to glass by 0.6 to 1.2 V, depending on the layer, so only the mean of many is a prediction. A state's shares are as the DFT code divides it among the atoms, and another division would give other shares.", "zero_of_the_shifts": "The blank only adds HfO₂ to HfO₂, which should shift nothing, yet its vacuum step lies 0.26 ± 0.05 V from that of the stack with no layer, for an unknown cause. So the zero of these shifts is unsure by about that much, and those from the blank were mostly more negative than the measured ones.", "threshold_shift_of_all_cells_V": {"mean": -0.305, "standard_error": 0.081, "cells": 128, "mean_from_the_stack_with_no_layer": -0.041}, "r2SCAN": {"vacuum_step_hafnia_less_silica_eV": -1.704, "slab_gap_eV": 3.081, "highest_filled_state_shares": {"O": 0.92, "Si": 0.04, "Hf": 0.0, "Al": 0.0, "Li": 0.04}, "lowest_empty_state_shares": {"O": 0.38, "Si": 0.0, "Hf": 0.62, "Al": 0.0, "Li": 0.0}, "threshold_shift_V": 0.159, "largest_force_left_eV_per_angstrom": 0.107, "dopants": {"Al": {"effective_coordination_number": 4.11, "oxygen_bond_angstrom": 1.78, "share_of_its_oxygens_on_Si": 0.41, "share_of_its_oxygens_on_Hf": 0.68}, "Li": {"effective_coordination_number": 3.11, "oxygen_bond_angstrom": 1.956, "share_of_its_oxygens_on_Si": 0.86, "share_of_its_oxygens_on_Hf": 0.14}}, "Si_O_Si_bridges": 40, "oxygens_on_one_Si": 16, "O_O_bonds": 0}, "structure_from_the_learned_potentials": {"cell_angstrom": [10.5, 10.5, 28.0], "elements": "O Si Si Si O O O Si O O O O O O O Si O O Si Si O O Si O O Si O O Si O Si O Si O Si O O O Si O O O O O Si Si O O O Si O O O O Si O O Si O O O O O Si O Si O Si Si Si O O O O O Hf O Hf O O Hf Hf Hf Hf Hf O O O Hf O O O O Hf O Hf O O O O O O O O O O O O O Hf O Hf Hf O Hf Hf O O O O Hf Hf O O O Hf O O Hf O Hf Hf Hf O O O Hf O O O O Hf O O Al Li O Al Al O O O Al O Li O Al O O O Al O", "tags": "111010100110101011000100100011101000011111101111011010101000010100111010111121111111212121222221221212221222122122211111211122211122221122122121111111111111111111", "positions_angstrom": [[5.357, 4.973, 18.278], [5.905, 8.374, 10.118], [3.008, 8.985, 10.404], [6.634, 8.382, 7.389], [5.84, 1.666, 11.236], [3.826, 2.789, 8.704], [5.967, 9.194, 11.469], [9.465, 2.589, 8.157], [0.504, 2.255, 7.693], [4.353, 0.666, 12.956], [2.19, 6.428, 8.14], [0.215, 10.23, 7.651], [4.305, 8.272, 9.665], [9.564, 5.928, 5.97], [7.47, 0.066, 13.338], [0.152, 10.073, 6.015], [0.188, 2.022, 11.975], [6.285, 4.309, 11.467], [8.408, 1.641, 5.72], [4.251, 2.934, 7.165], [5.741, 6.997, 7.391], [2.823, 9.85, 16.62], [5.97, 5.375, 7.312], [7.142, 5.053, 6.248], [6.257, 6.787, 10.371], [5.689, 0.572, 5.982], [8.088, 7.968, 6.846], [10.138, 7.206, 8.28], [10.208, 1.15, 10.703], [2.7, 8.301, 11.867], [5.832, 5.224, 10.22], [8.391, 1.663, 7.355], [3.284, 3.648, 10.003], [6.766, 9.087, 8.832], [2.854, 0.858, 6.028], [1.548, 0.157, 5.356], [4.211, 0.313, 5.312], [1.056, 0.787, 9.877], [1.112, 7.131, 9.023], [8.181, 2.67, 11.897], [4.211, 5.001, 10.1], [0.504, 7.412, 13.447], [1.723, 4.053, 10.098], [4.683, 4.481, 6.865], [1.983, 7.936, 13.261], [4.24, 1.219, 11.436], [6.269, 2.716, 13.718], [9.338, 2.084, 9.687], [3.076, 2.492, 6.103], [6.607, 2.84, 12.126], [0.786, 6.447, 10.49], [6.43, 4.784, 8.748], [1.724, 8.648, 9.496], [9.149, 4.119, 7.761], [9.614, 3.138, 12.452], [2.651, 0.53, 7.638], [3.544, 0.03, 10.564], [9.586, 7.378, 6.747], [9.504, 0.503, 5.322], [8.792, 3.213, 5.322], [6.974, 1.133, 5.132], [3.472, 2.622, 11.263], [6.045, 9.573, 6.477], [4.902, 1.727, 17.647], [5.433, 1.809, 7.019], [8.686, 4.574, 6.267], [9.384, 10.387, 11.335], [8.932, 9.93, 12.837], [1.053, 5.05, 11.234], [1.196, 0.878, 8.272], [8.534, 8.36, 13.018], [10.424, 8.464, 5.85], [8.858, 2.897, 19.114], [1.842, 1.774, 15.311], [1.196, 2.598, 19.278], [7.174, 4.158, 18.18], [10.274, 1.436, 21.053], [0.116, 4.228, 18.857], [5.067, 8.209, 19.194], [9.326, 5.068, 17.596], [7.36, 9.584, 15.381], [10.303, 1.347, 18.456], [10.233, 8.959, 18.66], [5.454, 6.818, 17.677], [6.774, 5.215, 22.442], [5.14, 6.979, 15.771], [5.025, 9.167, 22.806], [1.315, 10.43, 19.001], [5.025, 7.799, 21.336], [6.54, 8.961, 17.112], [3.27, 3.964, 20.856], [6.774, 6.683, 21.047], [10.277, 3.964, 20.859], [10.273, 5.213, 22.444], [3.272, 1.435, 21.05], [1.075, 0.025, 15.33], [5.021, 3.918, 22.806], [1.526, 9.164, 22.808], [4.853, 0.23, 18.447], [10.273, 6.683, 21.051], [10.06, 10.302, 13.972], [1.526, 3.917, 22.818], [1.523, 1.106, 22.868], [8.524, 1.11, 22.867], [7.776, 0.868, 15.901], [8.52, 6.362, 22.865], [6.781, 3.962, 20.858], [5.025, 1.108, 22.86], [3.464, 2.426, 17.755], [5.024, 2.549, 21.335], [6.781, 9.212, 20.853], [9.643, 4.102, 15.652], [1.523, 7.798, 21.333], [1.523, 6.36, 22.866], [8.524, 7.8, 21.334], [3.858, 8.403, 15.426], [6.108, 2.426, 18.474], [5.47, 9.326, 14.505], [9.46, 3.065, 14.044], [1.563, 7.912, 19.222], [10.274, 10.46, 22.439], [3.123, 9.457, 18.616], [0.06, 7.367, 17.345], [7.59, 3.576, 16.274], [3.276, 6.684, 21.051], [6.776, 10.464, 22.438], [10.276, 9.213, 20.852], [0.145, 2.883, 17.072], [6.882, 9.731, 18.873], [8.439, 8.155, 19.188], [1.523, 2.551, 21.342], [8.526, 2.553, 21.34], [3.273, 10.46, 22.438], [8.529, 3.918, 22.817], [8.723, 0.12, 18.883], [2.06, 5.101, 12.488], [3.273, 5.213, 22.442], [6.778, 1.435, 21.048], [2.256, 9.253, 14.21], [5.026, 6.36, 22.868], [8.527, 9.167, 22.809], [2.291, 3.355, 16.452], [3.273, 9.212, 20.851], [3.232, 7.538, 17.36], [2.403, 5.157, 14.17], [4.248, 2.242, 14.356], [2.925, 6.922, 14.211], [5.786, 10.102, 12.918], [9.426, 7.41, 14.159], [10.431, 10.338, 16.978], [5.257, 1.715, 16.052], [7.352, 6.303, 17.512], [8.906, 6.722, 16.77], [1.73, 5.07, 17.986], [3.808, 6.993, 8.275], [10.102, 4.541, 11.82], [1.698, 6.793, 17.825], [3.46, 4.031, 15.012], [9.073, 5.935, 15.084], [1.05, 4.757, 15.295], [6.814, 2.248, 15.366], [8.81, 8.24, 15.696]]}, "structure_after_r2SCAN": {"cell_angstrom": [10.5, 10.5, 28.0], "elements": "O Si Si Si O O O Si O O O O O O O Si O O Si Si O O Si O O Si O O Si O Si O Si O Si O O O Si O O O O O Si Si O O O Si O O O O Si O O Si O O O O O Si O Si O Si Si Si O O O O O Hf O Hf O O Hf Hf Hf Hf Hf O O O Hf O O O O Hf O Hf O O O O O O O O O O O O O Hf O Hf Hf O Hf Hf O O O O Hf Hf O O O Hf O O Hf O Hf Hf Hf O O O Hf O O O O Hf O O Al Li O Al Al O O O Al O Li O Al O O O Al O", "tags": "111010100110101011000100100011101000011111101111011010101000010100111010111121111111212121222221221212221222122122211111211122211122221122122121111111111111111111", "positions_angstrom": [[5.688, 5.337, 18.203], [5.923, 8.438, 10.115], [3.077, 9.13, 10.323], [6.634, 8.382, 7.389], [5.941, 1.816, 11.2], [3.826, 2.789, 8.704], [6.058, 9.283, 11.448], [9.465, 2.589, 8.157], [0.504, 2.255, 7.693], [4.504, 0.8, 12.917], [2.228, 6.619, 8.014], [0.215, 10.23, 7.651], [4.352, 8.405, 9.579], [9.564, 5.928, 5.97], [7.666, 0.376, 13.196], [0.152, 10.073, 6.015], [0.236, 2.16, 11.962], [6.276, 4.452, 11.474], [8.408, 1.641, 5.72], [4.251, 2.934, 7.165], [5.741, 6.997, 7.391], [3.137, 10.133, 16.461], [5.97, 5.375, 7.312], [7.142, 5.053, 6.248], [6.238, 6.854, 10.362], [5.689, 0.572, 5.982], [8.088, 7.968, 6.846], [10.138, 7.206, 8.28], [10.306, 1.26, 10.695], [2.858, 8.424, 11.776], [5.815, 5.298, 10.189], [8.391, 1.663, 7.355], [3.306, 3.7, 9.973], [6.766, 9.087, 8.832], [2.854, 0.858, 6.028], [1.548, 0.157, 5.356], [4.211, 0.313, 5.312], [1.145, 0.882, 9.878], [1.158, 7.254, 8.954], [8.279, 2.931, 11.795], [4.211, 5.056, 10.051], [0.67, 7.666, 13.333], [1.747, 4.12, 10.056], [4.683, 4.481, 6.865], [2.174, 8.128, 13.187], [4.338, 1.344, 11.404], [6.46, 2.896, 13.678], [9.365, 2.109, 9.688], [3.076, 2.492, 6.103], [6.71, 3.006, 12.077], [0.9, 6.572, 10.426], [6.43, 4.784, 8.748], [1.768, 8.783, 9.445], [9.149, 4.119, 7.761], [9.698, 3.322, 12.425], [2.651, 0.53, 7.638], [3.637, 0.165, 10.519], [9.586, 7.378, 6.747], [9.504, 0.503, 5.322], [8.792, 3.213, 5.322], [6.974, 1.133, 5.132], [3.526, 2.723, 11.262], [6.045, 9.573, 6.477], [5.228, 2.089, 17.608], [5.433, 1.809, 7.019], [8.686, 4.574, 6.267], [9.569, 10.436, 11.295], [9.119, 10.174, 12.824], [1.179, 5.19, 11.177], [1.196, 0.878, 8.272], [8.607, 8.66, 13.244], [10.424, 8.464, 5.85], [9.273, 3.244, 19.041], [2.137, 2.039, 15.183], [1.622, 2.981, 19.145], [7.494, 4.51, 18.16], [10.745, 1.85, 20.909], [0.534, 4.583, 18.726], [5.539, 8.566, 19.073], [9.686, 5.365, 17.513], [7.69, 9.781, 15.232], [10.704, 1.684, 18.399], [10.656, 9.297, 18.504], [5.822, 7.153, 17.536], [7.245, 5.629, 22.297], [5.44, 7.205, 15.622], [5.496, 9.581, 22.662], [1.752, 10.797, 18.868], [5.496, 8.213, 21.191], [6.896, 9.181, 16.977], [3.741, 4.379, 20.711], [7.245, 7.097, 20.903], [10.748, 4.379, 20.714], [10.744, 5.628, 22.3], [3.743, 1.85, 20.906], [1.397, 0.292, 15.218], [5.492, 4.332, 22.662], [1.998, 9.578, 22.663], [5.264, 0.554, 18.313], [10.744, 7.098, 20.907], [10.257, 10.546, 13.933], [1.997, 4.331, 22.674], [1.994, 1.521, 22.724], [8.995, 1.524, 22.723], [8.043, 1.064, 15.8], [8.991, 6.776, 22.721], [7.252, 4.377, 20.714], [5.496, 1.522, 22.716], [3.736, 2.665, 17.651], [5.496, 2.963, 21.19], [7.252, 9.626, 20.708], [9.906, 4.362, 15.58], [1.994, 8.213, 21.188], [1.994, 6.774, 22.721], [8.996, 8.215, 21.189], [4.151, 8.618, 15.278], [6.322, 2.835, 18.552], [5.758, 9.557, 14.427], [9.505, 3.274, 14.02], [2.006, 8.283, 19.086], [10.745, 10.875, 22.294], [3.522, 9.836, 18.467], [0.495, 7.64, 17.266], [7.906, 3.809, 16.276], [3.747, 7.099, 20.907], [7.247, 10.878, 22.293], [10.747, 9.627, 20.707], [0.487, 3.199, 16.987], [7.27, 10.04, 18.698], [8.894, 8.469, 19.022], [1.994, 2.966, 21.198], [8.997, 2.967, 21.196], [3.744, 10.874, 22.293], [9.0, 4.333, 22.672], [9.115, 0.451, 18.77], [2.257, 5.29, 12.363], [3.744, 5.627, 22.298], [7.249, 1.849, 20.903], [2.483, 9.455, 14.097], [5.497, 6.775, 22.724], [8.998, 9.581, 22.664], [2.6, 3.62, 16.331], [3.744, 9.626, 20.706], [3.66, 7.884, 17.267], [2.661, 5.349, 14.025], [4.588, 2.517, 14.332], [3.121, 7.118, 14.128], [5.992, 10.316, 12.829], [9.685, 7.68, 14.203], [10.815, 10.678, 16.889], [5.612, 2.096, 16.039], [7.714, 6.576, 17.473], [9.285, 7.015, 16.782], [2.144, 5.395, 17.805], [3.789, 7.362, 7.967], [10.256, 4.712, 11.838], [2.14, 7.122, 17.724], [3.756, 4.286, 14.89], [9.346, 6.204, 15.075], [1.305, 4.935, 15.121], [7.157, 2.508, 15.294], [9.198, 8.526, 15.756]]}, "run_times": ["melt and quench of 2 cells with the learned potential PET-MAD, 64 runs (162 atoms): 2,732 to 5,122 s each on 4 vCPUs (AMD EPYC, Intel Xeon).", "r²SCAN relaxation, 128 runs (162 atoms): 128 to 1,038 s each on 16 vCPUs (AMD EPYC, Intel Xeon).", "HSE06 single point, 4 runs (162 atoms): 562 to 957 s each on 16 vCPUs (AMD EPYC, Intel Xeon)."]}